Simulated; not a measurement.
{"formula": "Ca3Sc2Ge3O12", "space_group": "Ia-3d", "property": "vacancy", "of": {"defect": "Ge vacancy", "charge": 0}, "method": {"name": "r²SCAN supercell, relaxed in a fixed cell", "program": "dft", "known_error": "In 25 pure metals the vacancy's energy was 0.3 eV from the measured one on average and up to 1.1 eV off, and five vacancies other than O's in compounds with a gap were 0.2 to 1.1 eV too low; no alloy or metallic compound was checked, and of magnetic compounds only two oxides, whose O vacancies were 0.3 and 0.9 eV too high."}, "notes": ["It is in a supercell of 80 atoms that repeats every 10.8 Å.", "In the compound the chemical potential of Ge is at most its element's, and wherever it is lower, the vacancy costs less by as much.", "Only the neutral defect was calculated, though in a crystal with a gap a charged one may cost less.", "The remaining notes are on the crystal's structure and ground state.", "The gap in r²SCAN is typically 20 to 30% too narrow, by our tests."], "caution": "Some of these results are doubtful; see the notes after them.", "structure": {"cell": {"a": 12.511}, "sites": [["Ca", "24c", 0.125, 0, 0.25], ["Sc", "16a", 0, 0, 0], ["Ge", "24d", 0.375, 0, 0.25], ["O", "96h", 0.0349, 0.0528, 0.6552]], "relaxed_in": "r²SCAN", "starting_structure": "a measured one from the Crystallography Open Database"}, "values": {"formation_energy_with_its_atom_put_in_its_element_eV": 10.17, "element_as": "Ge (space group Fd-3m)", "change_of_net_moment_muB": 0.0}, "ground_state": {"method": "r²SCAN", "program": "dft", "energy_above_hull_meV_per_atom": 0, "magnetic_order": "none"}, "notes_on_the_results": {"notes": ["With no atom moved, it would take 15.00 eV in a run without spin, and perhaps far less with spin.", "Relaxing moves the nearest atoms: 4 O by between 0.81 Å inwards and 0.40 Å outwards. That counts only the distance from the site, and the whole move is up to 1.68 Å. The distances that shorten by 0.4 Å or more, to under 3.6 Å, are 1 O–O from 2.72 to 1.44 Å, 1 O–O from 2.96 to 1.46 Å, 1 O–Sc from 3.84 to 2.97 Å, 1 O–Sc from 4.39 to 3.18 Å, 1 Ca–O from 4.47 to 3.41 Å, 1 Ca–O from 5.16 to 3.53 Å and 5 more, which may include new bonds.", "The crystal's gap in r²SCAN is 4.30 eV, and the vacancy leaves 6.0 electrons in it, about 0.8 eV above the valence band, and 2.0 electrons in it, about 1.6 eV above the valence band.", "A learned potential (PET-OMat) gave DFT its first guess. It also pushed the atoms around this vacancy to look for other minima, and the lowest that it reached in that way led DFT to a higher form. Five further starting structures for DFT had a new bond or two between the vacancy's anions, or one anion moved into the empty site. One of the first kind gave the lowest form. Also relaxed: the same site from a pushed guess, 0.10 eV higher (its largest move is O's 1.68 Å, its shortest new contact is O–O at 1.44 Å and its highest filled level lies about 1.5 eV above the valence band); the same site from a starting structure with bonded anions, 0.36 eV higher (its largest move is O's 0.94 Å, its shortest new contact is O–O at 1.24 Å and its highest filled level lies about 0.9 eV above the valence band); the same site from the undistorted crystal, 1.80 eV higher (its largest move is O's 0.29 Å); the same site from a starting structure with bonded anions, 1.95 eV higher; the same site from a starting structure with bonded anions, 2.02 eV higher."]}, "run_times": {"this_property": ["The learned potential PET-OMat, relaxations of a supercell with a vacancy (79 atoms, 1 defect position): 1.8 min on 16 vCPUs (AMD EPYC).", "r²SCAN relaxation in a fixed cell, 10 runs (2×2×2 k-mesh): from 12 s (79 atoms, 7 steps) to 2.6 min (79 atoms, 14 steps) on 16 vCPUs, summing to 12 min.", "r²SCAN single point, 19 runs: from 12 s (79 atoms, 2×2×2 k-mesh, spin-polarised) to 2.2 min (79 atoms, 3×3×3 k-mesh) on 16 vCPUs, summing to 19 min.", "r²SCAN single point (79 atoms, 2×2×2 k-mesh): 49 s on 4 vCPUs (Intel Xeon).", "r²SCAN single point (80 atoms, 2×2×2 k-mesh): 35 s on 4 vCPUs (AMD EPYC).", "Together these used 9.0 vCPU-hours.", "Its runs, timed or not, include those on the perfect crystal, but not any shared ones behind its element's energy."]}}